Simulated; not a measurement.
{"formula": "Ti2Ta8Ir", "space_group": "C2/m", "property": "Mössbauer parameters", "of": {"nucleus": "193Ir"}, "method": {"name": "r²SCAN", "program": "dft", "known_error": "These runs use the DFT code's usual PAW data, as the ground state did."}, "notes": ["The hyperfine field rests on the calculated magnetic order, leaves out its orbital and dipolar parts, which can be as large, and isn't given as a value. It has hardly been tested at this nucleus, and may be several times off.", "Spin–orbit coupling is left out, which can move the gradients at and beside Ta and Ir. In our tests it moved some heavy elements' by next to nothing, and Bi's in Bi₂Se₃ by over half.", "The gradients are those of the magnetic state, whose order, uneven filling of the orbitals or slight distortion can give a site a gradient or an asymmetry that the structure's symmetry forbids."], "caution": "The crystal's structure or ground state is in some doubt; see the notes after the results.", "structure": {"cell": {"a": 15.328, "b": 4.604, "c": 5.399, "beta": 90.13}, "sites": [["Ti", "4i", 0.3618, 0, 0.1866], ["Ta", "4i", 0.0899, 0, 0.5529], ["Ta", "4i", 0.1792, 0, 0.0902], ["Ta", "4i", 0.2725, 0, 0.641], ["Ta", "4i", 0.4554, 0, 0.7283], ["Ir", "2a", 0, 0, 0]], "relaxed_in": "r²SCAN", "starting_structure": "a calculated one from the Alexandria database"}, "values": {"sites": {"Ir": {"isomer_shift_mm_per_s": 1.39, "quadrupole_splitting_mm_per_s": 0.57, "Vzz_1e21_V_per_m2": 3.67, "asymmetry": 0.25, "Vzz_axis": "at 46° to its shortest bond (to Ta)", "contact_hyperfine_field_T": null}}}, "ground_state": {"method": "r²SCAN", "program": "dft", "energy_above_hull_meV_per_atom": 80, "magnetic_order": "antiferromagnetic", "kind_of_order_is_decided_in_this_method": false}, "notes_on_the_results": {"notes": ["The parameters are for atoms at rest. Velocities are for the γ ray of 73 keV. The splitting has the sign of eQVzz, for the ground level's tabulated quadrupole moment Q of +751 mb (Stone, IAEA, INDC(NDS)-0833, 2021).", "At Ir the calculation gives a contact hyperfine field of zero.", "By Löwdin's projections in the DFT code, Ir's d orbitals hold 7.82 electrons, and dxy + dx²−y² − (dxz + dyz)/2 − dz² is +0.03, with z along the axis of Vzz. These counts move charge from anions to cations, so they compare only between sites with like neighbours, and to about 0.03 electron. A positive imbalance makes Vzz more positive, but uneven p orbitals, which aren't counted, often outweigh it.", "The isomer shift is against Ir metal, from the density at the nucleus by a straight line that is fitted to the measured shifts of 7 sites. So few sites make the known error itself unsure, and five of them are complex ions, which we calculated in salts of our own choice.", "The remaining notes are on the crystal's structure and ground state.", "The magnetic order is undecided, since the lowest states are too close to rank with confidence. DFT often gives a metal weak moments that the real one lacks, so this one's may not be real."]}, "run_times": {"this_property": ["r²SCAN single point with electric field gradients (11 atoms, 1,050 k-points, spin-polarised): 6.5 min on 16 vCPUs (Intel Xeon).", "r²SCAN single point with electric field gradients on a coarser k-mesh as a check (11 atoms, 480 k-points, spin-polarised): 8.3 min on 16 vCPUs (Intel Xeon).", "r²SCAN single point (11 atoms, 480 k-points, spin-polarised): 2.7 min on 16 vCPUs (AMD EPYC).", "Together these used 4.7 vCPU-hours."]}}